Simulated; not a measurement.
{"formula": "FeCuAl2", "space_group": "P4/mmm", "property": "magnetic ground state among collinear orders", "method": {"name": "r²SCAN", "program": "dft", "known_error": "On metals of V to Ni other than oxides and halides in our tests, it told rightly whether a magnet has a net moment or is an antiferromagnet in 82 of 96, made strong magnets' net moments 14% too large on average, and gave moments to 13 of 22 that have no magnetic order. Its competing phases and elements may have used any of our builds. Put on one zero, their energies agreed within 0.13 meV per atom in nine of ten, but about one magnetic run in fifty ended in another state."}, "notes": ["The moments are spins alone, and a site's is that within a sphere whose radius is about 0.4 of its atom's shortest bond.", "Plain r²SCAN's moments in the antiferromagnetic metals that we tested were about right where the measured ones are large, but 1 to 2 μB too high where those are about 2 μB or less. Plain r²SCAN also gives moments, small or large, to many metals that have no magnetic order."], "caution": "Some of these results are doubtful; see the notes after them.", "values": {"magnetic_order": "antiferromagnetic", "kind_of_order_is_decided_in_this_method": true, "net_moment_μB_per_formula_unit": 0.0, "site_moments_μB": {"Fe": [1.95, -1.95]}, "list_of_orders": [{"order": "the ground state's order (spins opposed in all of the Fe–Fe pairs at 3.09 Å and all at 4.02 Å)", "energy_meV_per_magnetic_atom": -149}, {"order": "spins opposed in half of the Fe–Fe pairs at 3.09 Å and all at 4.02 Å", "energy_meV_per_magnetic_atom": -95}, {"order": "spins opposed in all of the Fe–Fe pairs at 3.09 Å and none at 4.02 Å", "energy_meV_per_magnetic_atom": -46}, {"order": "spins opposed in half of the Fe–Fe pairs at 3.09 Å and none at 4.02 Å", "energy_meV_per_magnetic_atom": -1.6}, {"order": "parallel spins", "energy_meV_per_magnetic_atom": 0}]}, "structure": {"cell": {"a": 4.081, "c": 3.012}, "sites": [["Fe", "1a", 0, 0, 0], ["Cu", "1c", 0.5, 0.5, 0], ["Al", "2e", 0, 0.5, 0.5]], "relaxed_in": "r²SCAN", "starting_structure": "a calculated one from the Alexandria database"}, "ground_state": {"method": "r²SCAN", "program": "dft", "energy_above_hull_meV_per_atom": 0}, "notes_on_the_results": {"notes": ["By their coarse meshes of k-points, the list's energies can be several meV off.", "Spins are opposed in all of the Fe–Fe pairs at 3.01 Å and in all at 4.08 Å. The spins form alternating (111) layers, 2.1 Å apart.", "This is the lowest state found from 14 collinear starts. The list's distances and energies, per Fe, are from rougher runs with fewer k-points, on the structure relaxed from parallel spins. With the two compared states relaxed and with the full k-points, this state lies 147 meV per Fe below parallel spins. The list leaves out further states, from +5.3 up."]}}